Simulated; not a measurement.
{"step": "Ti(NH)I* → TiI* + NH*", "face": "TiN(100)", "about": "Part of a network of reactions for the thermal atomic layer deposition of TiN on itself. The slab was cut from the crystal at rev-vdW-DF2's lattice (a = 4.230 Å), and is 6.4 Å thick, with its lowest 50% of atoms held and N and Ti outermost. In rev-vdW-DF2 it had the lowest surface energy of 6 endings with the film's own formula, of 6 low-index faces that aren't polar, each in its smallest cell. In rev-vdW-DF2's tests of this slab with Cl, CO and an adatom, a finer k-mesh than the energies' moved an energy of adsorption by up to 0.03 eV (1.4%), a wider cell (where the site was the same) by 0.010 eV (0.5%), and more held layers by 0.12 eV (6.2%), where the percentages are of those energies' mean size. Its low work function can bring the program's warning of density in the vacuum, but 7.5 Å more vacuum moved the energies of NH₃, NH₂ and Br by under 0.001 eV (0.1% of their binding). Vibrations are taken on a rigid slab, so by the reduced mass the stretch of a bond to one of its N, other than H's, can be a quarter or more too low.", "method": "Plane-wave PAW DFT in our DFT code. rev-vdW-DF2 made the structures and vibrations, from starts that learned potentials proposed, and r²SCAN+rVV10, optB88-vdW and RPBE are single points on those structures. optB88-vdW is close kin to rev-vdW-DF2, so their agreement shows little, and RPBE has no dispersion, so it binds large fragments too weakly. A star marks what is adsorbed. Each fragment is alone in its cell on a clean face, where a film that grows is crowded and rough. Energies are electronic, with no zero-point energy unless they say so. The slab is Ti48N48, with its lowest 48 atoms held, in a cell of 1.07 nm² by 22.5 Å, with a dipole correction. Its k-mesh is 2×2 shifted for structures and 3×3 for energies, which are extrapolated from a Gaussian smearing of 0.2 eV. Each energy had a search for lower electronic states. rev-vdW-DF2's also tested for a magnet, and the other methods have spin only where it found one. Wavenumbers are with the slab held still, so by the reduced mass the stretch of a bond to one of its atoms is too low, by up to about half where that atom is much the lighter. Reactants and products are each at their lowest found, and apart, from runs that aren't among those timed here. Atoms count as bonded within 1.22 times the sum of their covalent radii plus 0.1 Å, and hollows of different stacking aren't told apart.", "search": "The learned potential PET-MAD began 18 scans and 40 guesses with the bonds half made, and refined the lowest, which it also tried at 24 other places. Another learned potential climbed from 32 copies of the lowest tops. DFT tried 1 of the lowest paths, and a lower one may exist. Moves between sites and conformers are taken to be faster than the step. One calculator jumped between all these structures, which is the likely cause of any warning on its trajectory's energy.", "known_errors": ["Against 15 barriers of small molecules on Ru, Rh, Ir and NiAl, derived from measurements (three are those of functionals that match molecular beams, one of them RPBE), the mean absolute error was 0.41 eV (46% of the mean size) in rev-vdW-DF2, 0.50 (55%) in r²SCAN+rVV10, 0.35 (39%) in optB88-vdW and 0.16 (18%) in RPBE. On average rev-vdW-DF2 put the 7 from the gas 0.56 eV (77%) too low, the 5 splittings on the surface 0.29 eV (31%) too low and the 3 recombinations 0.28 eV (22%) too high. In rev-vdW-DF2, 29 differences between them of over 0.2 eV (0.87 on average) were 58% off, and 86% had the right sign. So rev-vdW-DF2 missed our pass mark (0.2 eV and 25%, with differences under 50% off and 85% right in sign). RPBE met it. Trends between faces are barely tested. No measured case had a halogen, a precursor or a large ligand, or was on Mo or a silicide.", "In all 26 whole reactions that were checked against tabulated enthalpies (of metal halides, carbonyls and RuO₄), all four methods put the way from the gaseous precursor to the film too far uphill, by a mean 1.6 to 1.9 eV a molecule (47% to 57% of the mean size). Their spread doesn't show this error, and how it's shared among the steps is unknown.", "A random 162 steps were searched again on PET-MAD alone, about three times as hard and from another seed. In rev-vdW-DF2 its top was over 0.1 eV lower (about 14% of a typical barrier) in 24, and that much higher in 11. Only 10 of the lower ones were converged saddles that lead to the products, and those were at most 0.5 eV lower.", "As a test of the program alone, VASP made r²SCAN+rVV10 single points on the same structures for 1099 steps of smaller fragments without spin. Its barriers differed from our DFT code's by a mean 0.004 eV (0.6% of their mean size), and by at most 0.03."], "outcome": "The top is a saddle that was converged on DFT's forces, with a negative curvature along its mode. DFT relaxations from its two sides gave the structures before and after it. Those could stop at 0.05 eV/Å, so either may be a shelf and no true minimum.", "top_above_the_reactants_eV": {"rev-vdW-DF2": 2.6, "r²SCAN+rVV10": 2.6, "optB88-vdW": 2.51, "RPBE": 2.44, "range": "0.16 eV, 6% of their mean size (0.09 eV without RPBE)"}, "reaction_energy_eV": {"rev-vdW-DF2": 2.45, "r²SCAN+rVV10": 2.38, "optB88-vdW": 2.35, "RPBE": 2.22, "range": "0.23 eV, 10% of their mean size (0.10 eV without RPBE)", "signs": "agree"}, "rates": {"about": "By transition-state theory, at kT/h over the highest in free energy of the top and the two sides, with no tunnelling, diffusion or count of equivalent paths. Where two fragments meet, a constant is per site, and is to be multiplied by both coverages. The adsorbate's atoms vibrate harmonically on a rigid slab, with imaginary modes and those under 50 cm⁻¹ raised to that, which understates the entropy of what is loosely bound.", "°C": [200, 300, 400], "forward": {"rev-vdW-DF2_zero_point_change_to_the_top_eV": -0.01, "rev-vdW-DF2_prefactor_over_the_top_at_300_°C_per_s": "2.6e+12", "log10_rate_constant_per_s": {"rev-vdW-DF2": [-15.1, -10.3, -6.9], "r²SCAN+rVV10": [-15.2, -10.3, -6.9], "optB88-vdW": [-14.2, -9.5, -6.2], "RPBE": [-13.4, -8.9, -5.7], "range": [1.8, 1.4, 1.2], "range_without_RPBE": [1.0, 0.8, 0.7]}}, "backward": {"rev-vdW-DF2_zero_point_change_to_the_top_eV": 0.0, "rev-vdW-DF2_prefactor_over_the_top_at_300_°C_per_s": "1.1e+12", "log10_rate_constant_per_s": {"rev-vdW-DF2": [10.4, 10.7, 10.9], "r²SCAN+rVV10": [9.7, 10.1, 10.4], "optB88-vdW": [10.4, 10.7, 10.9], "RPBE": [9.7, 10.1, 10.4], "range": [0.7, 0.6, 0.5], "range_without_RPBE": [0.7, 0.6, 0.5]}}}, "in_rev-vdW-DF2": {"apart": {"Ti(NH)I*": "Ti to 1 N and 4 Ti; I to 1 Ti; N to 1 Ti", "TiI*": "Ti to 1 N and 4 Ti; I to 1 Ti", "NH*": "N to 1 Ti"}, "along_the_path": {"before": {"eV_against_the_top_on_the_structures_mesh": -2.66, "parting_Ti1–N3_Å": 1.82, "bonded": "Ti to 1 N and 4 Ti; I to 1 Ti; N to 1 Ti"}, "top": {"eV_against_the_top_on_the_structures_mesh": 0.0, "parting_Ti1–N3_Å": 4.31, "bonded": "Ti to 1 N and 4 Ti; I to 1 Ti; N to 1 Ti"}, "after": {"eV_against_the_top_on_the_structures_mesh": -0.06, "parting_Ti1–N3_Å": 4.79, "bonded": "Ti to 1 N and 4 Ti; I to 1 Ti; N to 1 Ti"}}, "at_the_top": {"bonds_to_the_slab_Å": {"Ti1–N(s)": [1.88], "Ti1–Ti(s)": [2.66, 2.79, 3.15, 3.29], "I2–Ti(s)": [3.06], "N3–Ti(s)": [1.72]}, "own_bonds_Å": {"Ti1–I2": 2.69, "N3–H4": 1.02}, "bader_charge_e": -0.53, "bader_charges_e": {"Ti1": 0.93, "I2": -0.61, "N3": -1.19, "H4": 0.35}, "work_function_eV": {"clean": 3.17, "with_it": 3.82}, "d_band_centre_of_the_bonded_atoms_when_clean_eV": 0.79, "moment_of_the_cell_μB": 1.12, "largest_move_of_a_slab_atom_Å": 0.62, "wavenumbers_cm-1": "17i 31 60 125 157 162 206 317 478 486 769 3464", "structure_Å": "Ti1 0.00 0.00 1.82; I2 2.21 0.99 3.00; N3 -3.55 -2.43 2.19; H4 -3.61 -2.47 3.21; Ti(s) 0.70 -1.69 -0.11; Ti(s) -0.23 2.65 -0.11; Ti(s) 2.35 0.93 -0.06; Ti(s) -1.99 0.11 -0.13; N(s) 0.20 0.48 0.01; Ti(s) -3.53 -2.41 0.47"}}, "run_times": ["a search for a fragment's poses with the learned potential PET-MAD (100 atoms): 364 s on 16 vCPUs (AMD EPYC).", "a search for a step's saddles with the learned potential PET-MAD (100 atoms): 1,630 s on 16 vCPUs (AMD EPYC).", "rev-vdW-DF2 search for a saddle and its ends in our DFT code, with the learned potential PET-MAD choosing the steps (100 atoms): 1,125 s on 16 vCPUs (Intel Xeon).", "rev-vdW-DF2 relaxation of a slab in our DFT code (96 atoms): 72 s on 16 vCPUs (Intel Xeon).", "rev-vdW-DF2 single point on a slab in our DFT code, with a search for lower electronic states, 3 runs (96 to 100 atoms): 50 to 479 s each on 16 vCPUs (AMD EPYC, Intel Xeon).", "r²SCAN+rVV10 single point on a slab in our DFT code, with a search for lower electronic states, 2 runs (96 to 100 atoms): 131 to 1,120 s each on 16 vCPUs (AMD EPYC, Intel Xeon).", "optB88-vdW single point on a slab in our DFT code, with a search for lower electronic states, 2 runs (96 to 100 atoms): 105 to 276 s each on 16 vCPUs (AMD EPYC, Intel Xeon).", "RPBE single point on a slab in our DFT code, with a search for lower electronic states, 2 runs (96 to 100 atoms): 47 to 360 s each on 16 vCPUs (AMD EPYC, Intel Xeon).", "searches for saddles and their ends with a learned potential, and not DFT (100 atoms): 54 s on one shared H100.", "rev-vdW-DF2 force constants of an adsorbate by finite differences in our DFT code (100 atoms): 1,280 s on 16 vCPUs (Intel Xeon)."]}